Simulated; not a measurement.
{"formula": "BaMg5As4", "space_group": "P-3m1", "property": "point defect", "of": {"defect": "interstitial Ba"}, "method": {"name": "r²SCAN supercell at one k-point, searched from several starting structures in PBEsol, corrected for its size, and set against HSE06's band edges", "program": "VASP 6.6.1, with our DFT code for the band edges and the permittivity, and pydefect 0.10.1 for the correction"}, "notes": ["Charges from +2 to 0 were calculated, in a supercell of 70 atoms whose images lie 11.6 Å apart. There, at one mean-value k-point, away from Γ, VASP relaxed seven defect structures with PBEsol, and then, with r²SCAN, the best at each charge that the defect held. A relaxation stops, often at its first step in the second functional, once it is predicted to gain under 4 meV more in the first or 8 meV in the second, and that gain is counted. One that runs out of steps may have up to 50 meV left. The size correction (after Kumagai and Oba) uses a static permittivity of 19.5 to 19.7 by axis.", "Only its likeliest places were calculated, so a lower one may have been missed. Only the nearest neighbours are listed, so longer bonds may be left out.", "The remaining notes are on the crystal's structure and ground state.", "The gap in r²SCAN is typically 20 to 30% too narrow, by our tests."], "caution": "Some of these results are doubtful; see the notes after them.", "structure": {"cell": {"a": 4.373, "c": 14.499}, "sites": [["Ba", "1a", 0, 0, 0], ["Mg", "1b", 0, 0, 0.5], ["Mg", "2d", "1/3", "2/3", 0.2051], ["Mg", "2d", "1/3", "2/3", 0.6627], ["As", "2d", "1/3", "2/3", 0.3931], ["As", "2d", "1/3", "2/3", 0.8507]], "relaxed_in": "r²SCAN", "starting_structure": "a calculated one, made by putting other elements into a structure from the Materials Project or the Crystallography Open Database and relaxing it with the learned potential PET-OMat"}, "values": {"host_band_gap_eV": 1.38, "stable_charges": [2, 1, 0], "further_charges_may_be_stable": true, "transition_levels": [{"charges": "+2/+1", "above_valence_band_eV": 1.32, "below_conduction_band_eV": 0.06, "kind": "shallow donor"}, {"charges": "+1/0", "above_valence_band_eV": 1.37, "below_conduction_band_eV": 0.02, "kind": "shallow donor"}], "formation_energy_with_fermi_level_at_valence_band_top_eV": {"+2": 2.32, "+1": 3.64, "0": 5.0}, "formation_energy_with_fermi_level_in_mid_gap_eV": 3.7, "growth_for_these_energies": {"favours_the_defect": "most", "chemical_potentials_from_elements_at_0_K_eV": {"Ba": -1.8}, "in_equilibrium_with": ["the phases into which the crystal would decompose, in its place", "elemental Mg", "solid Mg₃As₂ from the Materials Project", "solid BaMg₂As₂ from the Materials Project"]}, "opposite_growth": {"chemical_potentials_from_elements_at_0_K_eV": {"Ba": -3.08}, "in_equilibrium_with": ["the phases into which the crystal would decompose, in its place", "solid Mg₃As₂ from the Materials Project", "solid BaMg₂As₂ from the Materials Project", "solid MgAs₄ from the Materials Project"], "adds_to_formation_energy_eV": 1.28}}, "ground_state": {"method": "r²SCAN", "program": "our DFT code", "energy_above_hull_meV_per_atom": 27, "magnetic_order": "none"}, "notes_on_the_results": {"notes": ["Aligned by the mean electrostatic potential, HSE06's valence-band top lies 0.22 eV below r²SCAN's, and its conduction-band bottom 0.05 eV above r²SCAN's, whose gap is 1.12 eV with the supercell's settings. Unless it is said below, a deep level stays put while those edges move, so its depth changes by that edge's shift.", "The level (+2/+1) is shallow: no deeper state of its electron was found by a search that began in PBEsol, and a hydrogen-like model with a calculated band mass of 0.44 free-electron masses binds it by roughly 0.063 eV. The level (+1/0) is shallow: no deeper state of its electron was found by a search that began in PBEsol, and a hydrogen-like model with a calculated band mass of 0.44 free-electron masses binds it by roughly 0.016 eV.", "At a charge of +2, it has 7 Mg at 2.95 to 3.67 Å, 6 As at 3.05 to 3.26 Å and 1 Ba at 4.06 Å, and one Mg atom has moved 1.3 Å away from it.", "These energies put the crystal 27 meV per atom above its competing phases of other formulas, which is within the functional's error, so it is taken as level with them, which narrows the chemical potentials' range or fixes them. From its element at 0 K, whatever else that would form, it costs 1.80 eV less.", "No run was made at a negative charge, since the search stops where PBEsol shows no level of the defect's own for more electrons, so such a state isn't ruled out."], "on_the_method": {"known_error": "This sort of defect wasn't checked systematically, but donors' levels deeper than 0.1 eV were 0.4 eV from measured ones on average, and anion vacancies' 0.6 eV; formation energies were 0.5 eV off for Schottky and Frenkel pairs, nearly all in halides, and a like calculation of neutral oxygen vacancies was 0.8 eV off."}}, "run_times": {"this_property": ["Our DFT code, r²SCAN single point (10 atoms, 54 k-points): 6 s on 4 vCPUs (AMD EPYC).", "Our DFT code, HSE06 single point with band energies (10 atoms, 72 k-points, bands at 1 k-point): 47 s on 16 vCPUs (AMD EPYC).", "Our DFT code, r²SCAN single point with band energies (10 atoms, 98 k-points, bands at 4 k-points): 7 s on 4 vCPUs (AMD EPYC).", "Our DFT code, r²SCAN DFPT Γ-point phonons, permittivity and Born charges with their ground state (10 atoms, 72 k-points, 300-point k-mesh for the density and further k-points of its own for the field's response): 47 s on 16 vCPUs (AMD EPYC).", "pydefect, finite-size charge corrections, 6 runs: 2 s each on 4 vCPUs (Intel Xeon), summing to 12 s.", "Its runs, timed or not, include those on the perfect crystal, and any on an element, but not those behind its hull of competing phases."]}}